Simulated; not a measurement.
{"formula": "CaPdGe", "space_group": "P-62m", "property": "Bader charges", "method": {"name": "r²SCAN, with Bader's analysis of the density", "program": "our DFT code", "known_error": "In our tests on over 100 crystals, our DFT code's and VASP's mean charges of an element differed by 0.01 e in the median, and by about 0.3 e at most, in perchlorates, where our DFT code's match a calculation with all the electrons."}, "notes": ["Sites are numbered by element in the order of the structure's list, and are given only where an element's atoms differ by 0.05 e or more.", "A Bader charge is not an oxidation state: in a salt it's usually smaller, and in an alloy it also counts how the atoms share the space.", "Our own script averages the atoms' charges, and gives any maximum of the density on a bond between two like atoms of a non-metal or metalloid to those atoms.", "Electrons between the atoms, as in an electride, count as an atom's unless the density has a maximum there."], "structure": {"cell": {"a": 7.081, "c": 4.06}, "sites": [["Ca", "3f", 0.4112, 0, 0], ["Pd", "1a", 0, 0, 0], ["Pd", "2d", "1/3", "2/3", 0.5], ["Ge", "3g", 0.7536, 0, 0.5]], "relaxed_in": "r²SCAN", "starting_structure": "a guess, made by putting other elements into a known structure and scaling its cell"}, "values": {"mean_charges_e": {"Ca": 1.36, "Pd": -0.98, "Ge": -0.38}, "charges_of_unlike_sites_e": {"Pd1": -0.78, "Pd2": -1.08}, "mean_basin_volumes_Å3": {"Ca": 13.1, "Pd": 23.8, "Ge": 21.9}}, "ground_state": {"method": "r²SCAN", "program": "our DFT code", "energy_above_hull_meV_per_atom": 121, "magnetic_order": "none"}, "notes_on_the_results": {"notes": ["The remaining notes are on the crystal's structure and ground state.", "The crystal lies 121 meV per atom above another structure of this formula, one from OQMD in space group Imm2."]}, "run_times": {"this_property": ["Our DFT code, r²SCAN single point with Bader charges (9 atoms, 588 k-points): 29 s on 4 vCPUs (AMD EPYC)."]}}